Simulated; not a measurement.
{"series": "The ions of CoL (L neutral), in the gas", "what_changes": "the ligand L", "about": "These values are gathered from the members' own records, and the series may have further members that aren't given here. A pair of members is compared in the methods that have both. The methods disagree on it if two put it in opposite orders, each by more than any stated margin, and it's otherwise too close to tell if one is within that margin. Signs are counted likewise. A percentage is null where the mean size is within the margin. Agreement between methods doesn't show that they're right.", "quantities": [{"quantity": "the vertical ionisation energy, in eV", "methods_and_checks": ["Single points in PySCF, in a triple-zeta basis with diffuse functions (quadruple zeta for CCSD(T)), on ωB97X-D3(BJ) structures, with a shared spin–orbit shift and, unless the value is vertical, zero-point energy. A member may never have been made. The check that follows covers only the members that are marked as within it. On 24 measured vertical ionisation energies of transition metals' compounds (d⁰ and d¹⁰ halides and oxides, metallocenes and two carbonyls), ωB97M-V is off by a mean of 0.22 eV (2.3%), which passes the limit of 5% that was set beforehand, as do its trends."], "members": [{"member": "Co(C2H4) (L = C2H4, ethylene)", "note": "The methods disagree on the spin of Co(C2H4): the quartet is lower in PBE0-D3(BJ) and B2GP-PLYP-D3(BJ), by up to 0.09 eV. The relaxed Co(C2H4) is taken as the doublet in every method. The double hybrid lies 0.63 eV outside the other functionals' range for this value. Either side may be wrong, as where one determinant describes a species badly. Its own record has more doubts.", "PBE0-D3(BJ)": 6.07, "r²SCAN-D4": 6.32, "B2GP-PLYP-D3(BJ)": 5.41, "CCSD(T)": 6.16}, {"member": "Co(CO) (L = CO, carbonyl)", "note": "It's within the check. In ωB97M-V, Co(CO) is a mixture of spins (⟨S²⟩ is 0.99, against 0.75 for a pure doublet), and no energy is corrected for that.", "ωB97M-V": 6.92, "PBE0-D3(BJ)": 6.99, "r²SCAN-D4": 7.31, "B2GP-PLYP-D3(BJ)": 6.84, "CCSD(T)": 7.1}, {"member": "Co(NO) (L = NO, nitrosyl)", "note": "It's within the check. The methods disagree on the spin of Co(NO): the triplet is lower in r²SCAN-D4 and B2GP-PLYP-D3(BJ), by up to 0.36 eV. The relaxed Co(NO) is taken as the singlet in every method. The double hybrid lies 0.64 eV outside the other functionals' range for this value. Either side may be wrong, as where one determinant describes a species badly. Its own record has more doubts.", "ωB97M-V": 7.35, "PBE0-D3(BJ)": 7.44, "r²SCAN-D4": 7.53, "B2GP-PLYP-D3(BJ)": 6.71, "CCSD(T)": 7.19}, {"member": "Co(tmeda) (L = tmeda, tetramethylethylenediamine)", "note": "The methods disagree on the spin of Co(tmeda): the doublet is lower in B2GP-PLYP-D3(BJ), by up to 0.25 eV. The relaxed Co(tmeda) is taken as the quartet in every method. The lowest state of Co(tmeda)⁺ at the neutral's structure differs from the neutral's by more than one electron's orbital, so a spectrum's first strong band may be another's. Its own record has more doubts.", "ωB97M-V": 4.46, "PBE0-D3(BJ)": 4.58, "r²SCAN-D4": 4.87, "B2GP-PLYP-D3(BJ)": 4.06}, {"member": "Co(tBu-dad) (L = tBu-dad, 1,4-di-tert-butyl-1,4-diazabutadiene)", "note": "The methods disagree on the spin of Co(tBu-dad): the doublet is lower in ωB97M-V, by up to 0.03 eV. The relaxed Co(tBu-dad) is taken as the quartet in every method. In ωB97M-V, Co(tBu-dad)⁺ at the neutral's structure is a mixture of spins (⟨S²⟩ is 2.24, against 2.00 for a pure triplet), and no energy is corrected for that. Its own record has more doubts.", "ωB97M-V": 5.53, "PBE0-D3(BJ)": 5.44, "r²SCAN-D4": 5.47}]}, {"quantity": "the adiabatic ionisation energy, in eV", "methods_and_checks": ["Single points in PySCF, in a triple-zeta basis with diffuse functions (quadruple zeta for CCSD(T)), on ωB97X-D3(BJ) structures, with a shared spin–orbit shift and, unless the value is vertical, zero-point energy. A member may never have been made. Each ion has the lowest form that any start reached. Other isomers weren't searched for, and may lie lower. The check that follows covers only the members that are marked as within it. On 23 measured adiabatic ionisation energies of transition metals' compounds (small oxides, carbonyls, Cp compounds and three monofluorides), ωB97M-V is off by a mean of 0.22 eV (2.9%), which passes the limit of 5% that was set beforehand, as do its trends."], "members": [{"member": "Co(C2H4) (L = C2H4, ethylene)", "note": "The methods disagree on the spin of Co(C2H4): the quartet is lower in PBE0-D3(BJ) and B2GP-PLYP-D3(BJ), by up to 0.09 eV. The relaxed Co(C2H4) is taken as the doublet in every method. In ωB97M-V, Co(C2H4) is a mixture of spins (⟨S²⟩ is 1.50, against 0.75 for a pure doublet), and no energy is corrected for that.", "ωB97M-V": 5.99, "PBE0-D3(BJ)": 6.09, "r²SCAN-D4": 6.41, "B2GP-PLYP-D3(BJ)": 5.4, "CCSD(T)": 6.21}, {"member": "Co(CO) (L = CO, carbonyl)", "note": "It's within the check. In ωB97M-V, Co(CO) is a mixture of spins (⟨S²⟩ is 0.99, against 0.75 for a pure doublet), and no energy is corrected for that.", "ωB97M-V": 6.61, "PBE0-D3(BJ)": 6.79, "r²SCAN-D4": 7.28, "B2GP-PLYP-D3(BJ)": 6.65, "CCSD(T)": 6.94}, {"member": "Co(NO) (L = NO, nitrosyl)", "note": "The methods disagree on the spin of Co(NO): the triplet is lower in r²SCAN-D4 and B2GP-PLYP-D3(BJ), by up to 0.36 eV. The relaxed Co(NO) is taken as the singlet in every method. The double hybrid lies 0.60 eV outside the other functionals' range for this value. Either side may be wrong, as where one determinant describes a species badly. Its own record has more doubts.", "ωB97M-V": 7.1, "PBE0-D3(BJ)": 7.22, "r²SCAN-D4": 7.31, "B2GP-PLYP-D3(BJ)": 6.5, "CCSD(T)": 6.97}, {"member": "Co(tmeda) (L = tmeda, tetramethylethylenediamine)", "note": "The methods disagree on the spin of Co(tmeda): the doublet is lower in B2GP-PLYP-D3(BJ), by up to 0.25 eV. The relaxed Co(tmeda) is taken as the quartet in every method. In B2GP-PLYP-D3(BJ), Co(tmeda) slid away from the electronic state that it started in.", "ωB97M-V": 4.28, "PBE0-D3(BJ)": 4.38, "r²SCAN-D4": 4.59, "B2GP-PLYP-D3(BJ)": 3.83}, {"member": "Co(tBu-dad) (L = tBu-dad, 1,4-di-tert-butyl-1,4-diazabutadiene)", "note": "The methods disagree on the spin of Co(tBu-dad): the doublet is lower in ωB97M-V, by up to 0.03 eV. The relaxed Co(tBu-dad) is taken as the quartet in every method.", "ωB97M-V": 5.2, "PBE0-D3(BJ)": 5.28, "r²SCAN-D4": 5.39, "B2GP-PLYP-D3(BJ)": 5.19}], "agreement": {"margin": 0.05, "all methods": {"on_each_member's_sign": {"agree": 5, "disagree": 0}, "on_each_pair's_order": {"agree": 9, "disagree": 1}}, "PBE0-D3(BJ) against ωB97M-V": {"on_each_member's_sign": {"agree": 5, "disagree": 0}, "on_each_pair's_order": {"agree": 10, "disagree": 0}, "mean_difference": 0.116, "mean_absolute_difference_as_percent_of_the_mean_size": 2.0, "mean_absolute_difference_in_changes_between_members_as_percent_of_their_mean_size": 3.1}, "r²SCAN-D4 against ωB97M-V": {"on_each_member's_sign": {"agree": 5, "disagree": 0}, "on_each_pair's_order": {"agree": 9, "disagree": 0, "too_close_to_tell": 1}, "mean_difference": 0.36, "mean_absolute_difference_as_percent_of_the_mean_size": 6.2, "mean_absolute_difference_in_changes_between_members_as_percent_of_their_mean_size": 16.6}, "B2GP-PLYP-D3(BJ) against ωB97M-V": {"on_each_member's_sign": {"agree": 5, "disagree": 0}, "on_each_pair's_order": {"agree": 9, "disagree": 1}, "mean_difference": -0.322, "mean_absolute_difference_as_percent_of_the_mean_size": 5.8, "mean_absolute_difference_in_changes_between_members_as_percent_of_their_mean_size": 26.4}, "CCSD(T) against ωB97M-V": {"on_each_member's_sign": {"agree": 3, "disagree": 0}, "on_each_pair's_order": {"agree": 2, "disagree": 0, "too_close_to_tell": 1}, "mean_difference": 0.14, "mean_absolute_difference_as_percent_of_the_mean_size": 3.5, "mean_absolute_difference_in_changes_between_members_as_percent_of_their_mean_size": 41.4}}}, {"quantity": "the adiabatic electron affinity, in eV", "methods_and_checks": ["Single points in PySCF, in a triple-zeta basis with diffuse functions (quadruple zeta for CCSD(T)), on ωB97X-D3(BJ) structures, with a shared spin–orbit shift and, unless the value is vertical, zero-point energy. A member may never have been made. Each ion has the lowest form that any start reached. Other isomers weren't searched for, and may lie lower. The check that follows covers only the members that are marked as within it. On 36 measured adiabatic electron affinities of transition metals' compounds (mostly oxides and carbonyls, with only two halides), ωB97M-V is off by a mean of 0.20 eV (9.8%), which passes the limit of 12% that was set beforehand, as do its trends."], "members": [{"member": "Co(C2H4) (L = C2H4, ethylene)", "note": "The methods disagree on the spin of Co(C2H4): the quartet is lower in PBE0-D3(BJ) and B2GP-PLYP-D3(BJ), by up to 0.09 eV. The relaxed Co(C2H4) is taken as the doublet in every method. The methods disagree on the spin of Co(C2H4)⁻: the singlet is lower in B2GP-PLYP-D3(BJ), by up to 0.16 eV. The relaxed Co(C2H4)⁻ is taken as the triplet in every method. Its own record has more doubts.", "ωB97M-V": 0.38, "PBE0-D3(BJ)": 0.45, "r²SCAN-D4": 0.51, "B2GP-PLYP-D3(BJ)": 0.43, "CCSD(T)": 0.56}, {"member": "Co(CO) (L = CO, carbonyl)", "note": "ωB97M-V is 0.35 eV from CCSD(T) for this value, so the main value is unsure. In ωB97M-V, Co(CO) is a mixture of spins (⟨S²⟩ is 0.99, against 0.75 for a pure doublet), and no energy is corrected for that. Its own record has more doubts.", "ωB97M-V": 0.61, "PBE0-D3(BJ)": 0.81, "r²SCAN-D4": 1.0, "B2GP-PLYP-D3(BJ)": 0.81, "CCSD(T)": 0.96}, {"member": "Co(NO) (L = NO, nitrosyl)", "note": "The methods disagree on the spin of Co(NO): the triplet is lower in r²SCAN-D4 and B2GP-PLYP-D3(BJ), by up to 0.36 eV. The relaxed Co(NO) is taken as the singlet in every method. In ωB97M-V, Co(NO) is a mixture of spins (⟨S²⟩ is 1.95, against 0.00 for a pure singlet), and no energy is corrected for that. Its own record has more doubts.", "ωB97M-V": 1.32, "PBE0-D3(BJ)": 1.35, "r²SCAN-D4": 1.31, "B2GP-PLYP-D3(BJ)": 1.49, "CCSD(T)": 1.39}, {"member": "Co(tmeda) (L = tmeda, tetramethylethylenediamine)", "note": "Co(tmeda)⁻ has 2 stretched or broken Co–N bonds (4.63, 5.27 Å). Without the long bonds, its pieces are Co (Hirshfeld charge -0.81) and C6H16N2 (Hirshfeld charge -0.19). So this value isn't comparable with an intact ion's. The methods disagree on the spin of Co(tmeda): the doublet is lower in B2GP-PLYP-D3(BJ), by up to 0.25 eV. The relaxed Co(tmeda) is taken as the quartet in every method. In B2GP-PLYP-D3(BJ), Co(tmeda) slid away from the electronic state that it started in.", "ωB97M-V": 0.16, "PBE0-D3(BJ)": 0.17, "r²SCAN-D4": 0.03, "B2GP-PLYP-D3(BJ)": 0.48}, {"member": "Co(tBu-dad) (L = tBu-dad, 1,4-di-tert-butyl-1,4-diazabutadiene)", "note": "The methods disagree on the spin of Co(tBu-dad): the doublet is lower in ωB97M-V, by up to 0.03 eV. The relaxed Co(tBu-dad) is taken as the quartet in every method. The triplet of Co(tBu-dad)⁻ lies too close to its quintet to be sure of its spin.", "ωB97M-V": 0.8, "PBE0-D3(BJ)": 0.94, "r²SCAN-D4": 0.99, "B2GP-PLYP-D3(BJ)": 0.63}], "agreement": {"margin": 0.05, "all methods": {"on_each_member's_sign": {"agree": 4, "disagree": 0, "too_close_to_tell": 1}, "on_each_pair's_order": {"agree": 8, "disagree": 1, "too_close_to_tell": 1}}, "PBE0-D3(BJ) against ωB97M-V": {"on_each_member's_sign": {"agree": 5, "disagree": 0}, "on_each_pair's_order": {"agree": 10, "disagree": 0}, "mean_difference": 0.09, "mean_absolute_difference_as_percent_of_the_mean_size": 13.8, "mean_absolute_difference_in_changes_between_members_as_percent_of_their_mean_size": 17.9}, "r²SCAN-D4 against ωB97M-V": {"on_each_member's_sign": {"agree": 4, "disagree": 0, "too_close_to_tell": 1}, "on_each_pair's_order": {"agree": 9, "disagree": 0, "too_close_to_tell": 1}, "mean_difference": 0.114, "mean_absolute_difference_as_percent_of_the_mean_size": 26.0, "mean_absolute_difference_in_changes_between_members_as_percent_of_their_mean_size": 45.3}, "B2GP-PLYP-D3(BJ) against ωB97M-V": {"on_each_member's_sign": {"agree": 5, "disagree": 0}, "on_each_pair's_order": {"agree": 8, "disagree": 1, "too_close_to_tell": 1}, "mean_difference": 0.114, "mean_absolute_difference_as_percent_of_the_mean_size": 27.8, "mean_absolute_difference_in_changes_between_members_as_percent_of_their_mean_size": 41.2}, "CCSD(T) against ωB97M-V": {"on_each_member's_sign": {"agree": 3, "disagree": 0}, "on_each_pair's_order": {"agree": 3, "disagree": 0}, "mean_difference": 0.2, "mean_absolute_difference_as_percent_of_the_mean_size": 26.0, "mean_absolute_difference_in_changes_between_members_as_percent_of_their_mean_size": 29.8}}}, {"quantity": "the peak of the total cross section for ionisation by electrons, in Å²", "methods_and_checks": ["The binary-encounter-Bethe (BEB) model, on PySCF's Hartree–Fock orbitals with its threshold moved to DFT's ionisation energy, or on G₀W₀'s levels from ωB97X-D3(BJ). Both have core potentials beyond Ne. On 1 measured peak cross section of a transition metal's compound, BEB on Hartree–Fock's levels is off by 0.30 Å² (2.0%), but that is too few to judge."], "members": [{"member": "Co(C2H4) (L = C2H4, ethylene)", "note": "Hartree–Fock's electronic state is only partly like DFT's, so the sum on its levels is rougher than usual. The methods disagree on the spin of Co(C2H4): the quartet is lower in PBE0-D3(BJ) and B2GP-PLYP-D3(BJ), by up to 0.09 eV. The relaxed Co(C2H4) is taken as the doublet in every method. Its own record has more doubts.", "BEB on Hartree–Fock's levels": 8.97, "BEB on G₀W₀'s levels": 10.7}, {"member": "Co(CO) (L = CO, carbonyl)", "note": "Hartree–Fock's electronic state is only partly like DFT's, so the sum on its levels is rougher than usual. In ωB97M-V, Co(CO) is a mixture of spins (⟨S²⟩ is 0.99, against 0.75 for a pure doublet), and no energy is corrected for that.", "BEB on Hartree–Fock's levels": 5.96, "BEB on G₀W₀'s levels": 8.08}, {"member": "Co(NO) (L = NO, nitrosyl)", "note": "Hartree–Fock settled in another electronic state than DFT's, so the sum on its levels is rougher than usual. The methods disagree on the spin of Co(NO): the triplet is lower in r²SCAN-D4 and B2GP-PLYP-D3(BJ), by up to 0.36 eV. The relaxed Co(NO) is taken as the singlet in every method. Its own record has more doubts.", "BEB on Hartree–Fock's levels": 6.86, "BEB on G₀W₀'s levels": 7.96}, {"member": "Co(tmeda) (L = tmeda, tetramethylethylenediamine)", "note": "The methods disagree on the spin of Co(tmeda): the doublet is lower in B2GP-PLYP-D3(BJ), by up to 0.25 eV. The relaxed Co(tmeda) is taken as the quartet in every method. In B2GP-PLYP-D3(BJ), Co(tmeda) slid away from the electronic state that it started in.", "BEB on Hartree–Fock's levels": 24.6, "BEB on G₀W₀'s levels": 29.9}, {"member": "Co(tBu-dad) (L = tBu-dad, 1,4-di-tert-butyl-1,4-diazabutadiene)", "note": "The methods disagree on the spin of Co(tBu-dad): the doublet is lower in ωB97M-V, by up to 0.03 eV. The relaxed Co(tBu-dad) is taken as the quartet in every method.", "BEB on Hartree–Fock's levels": 32.5, "BEB on G₀W₀'s levels": 39.2}], "agreement": {"BEB on G₀W₀'s levels against BEB on Hartree–Fock's levels": {"on_each_member's_sign": {"agree": 5, "disagree": 0}, "on_each_pair's_order": {"agree": 9, "disagree": 1}, "mean_difference": 3.39, "mean_absolute_difference_as_percent_of_the_mean_size": 21.5, "mean_absolute_difference_in_changes_between_members_as_percent_of_their_mean_size": 20.9}}}, {"quantity": "the mean static electronic polarisability, in Å³", "methods_and_checks": ["ωB97M-V without its VV10 term, in PySCF, with all electrons in x2c-TZVPPall and diffuse functions. The polarisability is the electronic part alone, from the dipole in small static fields. The check that follows covers only the members that are marked as within it. On 16 measured polarisabilities (of hydrides, halides, three metallocenes and OsO4), ωB97M-V is off by a mean of 0.31 Å³ (3.6%), which passes the limit of 6% that was set beforehand, as do its trends."], "members": [{"member": "Co(C2H4) (L = C2H4, ethylene)", "note": "It has no value, since the dipole didn't change linearly with the field. The methods disagree on the spin of Co(C2H4): the quartet is lower in PBE0-D3(BJ) and B2GP-PLYP-D3(BJ), by up to 0.09 eV. The relaxed Co(C2H4) is taken as the doublet in every method. In ωB97M-V, Co(C2H4) is a mixture of spins (⟨S²⟩ is 1.50, against 0.75 for a pure doublet), and no energy is corrected for that."}, {"member": "Co(CO) (L = CO, carbonyl)", "note": "It has no value, since the dipole didn't change linearly with the field. In ωB97M-V, Co(CO) is a mixture of spins (⟨S²⟩ is 0.99, against 0.75 for a pure doublet), and no energy is corrected for that."}, {"member": "Co(NO) (L = NO, nitrosyl)", "note": "The methods disagree on the spin of Co(NO): the triplet is lower in r²SCAN-D4 and B2GP-PLYP-D3(BJ), by up to 0.36 eV. The relaxed Co(NO) is taken as the singlet in every method. In ωB97M-V, Co(NO) is a mixture of spins (⟨S²⟩ is 1.95, against 0.00 for a pure singlet), and no energy is corrected for that. Its own record has more doubts.", "ωB97M-V": 10.4}, {"member": "Co(tmeda) (L = tmeda, tetramethylethylenediamine)", "note": "The methods disagree on the spin of Co(tmeda): the doublet is lower in B2GP-PLYP-D3(BJ), by up to 0.25 eV. The relaxed Co(tmeda) is taken as the quartet in every method. In B2GP-PLYP-D3(BJ), Co(tmeda) slid away from the electronic state that it started in.", "ωB97M-V": 24.9}, {"member": "Co(tBu-dad) (L = tBu-dad, 1,4-di-tert-butyl-1,4-diazabutadiene)", "note": "It has no value, since the dipole didn't change linearly with the field. The methods disagree on the spin of Co(tBu-dad): the doublet is lower in ωB97M-V, by up to 0.03 eV. The relaxed Co(tBu-dad) is taken as the quartet in every method."}]}]}